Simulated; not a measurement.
{"formula": "K2CaHfSe4", "space_group": "P2/m", "property": "relaxed structure and formation energy", "method": {"name": "r²SCAN+rVV10", "program": "dft"}, "notes": ["A learned potential took the relaxation's first steps, and DFT finished it. No distortion of lower symmetry was looked for, except any that an order of spins or orbitals brings, so the crystal may be unstable against one.", "The values with spin–orbit coupling rest on a further run, with no atom moved. All the others leave it out.", "The hull is built from a list of measured and predicted phases of these elements, in the same method. Most of those were relaxed by a learned potential and then loosely by DFT, which in a few left the potential's cell as it was.", "In our tests the cohesive energies of 22 transition metals missed by 0.4 eV per atom on average, and a compound carries its elements' errors in proportion.", "A label such as K1 counts that element's sites, in the structure's order.", "The formation energy is relative to bcc K, fcc Ca, hcp Hf and trigonal Se.", "The gap in r²SCAN+rVV10 is typically 20 to 30% too narrow, by our tests."], "structure": {"cell": {"a": 7.166, "b": 4.055, "c": 7.847, "beta": 106.9}, "sites": [["K", "1a", 0, 0, 0], ["K", "1e", 0.5, 0.5, 0], ["Ca", "1f", 0, 0.5, 0.5], ["Hf", "1g", 0.5, 0, 0.5], ["Se", "2m", 0.2604, 0, 0.7038], ["Se", "2n", 0.2861, 0.5, 0.3003]], "relaxed_in": "r²SCAN+rVV10", "before_relaxation": {"source": "a calculated one from the Alexandria database", "space_group": "P2/m", "cell": {"a": 7.249, "b": 4.099, "c": 7.967, "beta": 106.84}, "sites": [["K", "1a", 0, 0, 0], ["K", "1e", 0.5, 0.5, 0], ["Ca", "1f", 0, 0.5, 0.5], ["Hf", "1g", 0.5, 0, 0.5], ["Se", "2m", 0.261, 0, 0.7013], ["Se", "2n", 0.288, 0.5, 0.3028]]}}, "values": {"formation_energy_eV_per_atom": -1.758, "energy_above_hull_meV_per_atom": 27, "cohesive_energy_eV_per_atom": 4.45, "band_gap_eV": 1.22, "gap_is_direct": true, "least_direct_gap_eV": 1.22, "density_g_per_cm3": 4.66, "volume_Å3_per_atom": 27.27, "magnetic_order": "none", "formation_energy_with_spin_orbit_eV_per_atom": -1.756, "band_gap_with_spin_orbit_eV": 1.16, "least_direct_gap_with_spin_orbit_eV": 1.16, "dimensions_of_bonding": 3, "is_polar": false, "nearest_neighbours_Å": {"Hf–Se": 2.66, "Ca–Se": 2.9, "K–Se": 3.16}, "neighbours": {"K1": "6 Se (4 at 3.33 and 2 at 3.38 Å) [KSe₆ octahedron, angles 75 to 105°]", "K2": "6 Se (2 at 3.16 and 4 at 3.18 Å) [KSe₆ octahedron, angles 74 to 106°]", "Ca": "6 Se (4 at 2.90 and 2 at 2.92 Å) [CaSe₆ octahedron, angles 82 to 98°]", "Hf": "6 Se (2 at 2.66 and 4 at 2.74 Å) [HfSe₆ octahedron, angles 85 to 95°]", "Se1": "1 Hf at 2.66 Å, 2 Ca at 2.90 Å and 3 K (2 at 3.18 and 1 at 3.38 Å)", "Se2": "2 Hf at 2.74 Å, 1 Ca at 2.92 Å and 3 K (1 at 3.16 and 2 at 3.33 Å)"}, "lowest_mixture_of_other_formulas": [{"formula": "K2HfSe3", "space_group": "C2/m", "share_of_atoms": 0.75, "formation_energy_eV_per_atom": -1.57, "structure_is_from": "OQMD"}, {"formula": "CaSe", "space_group": "Fm-3m", "share_of_atoms": 0.25, "formation_energy_eV_per_atom": -2.337, "structure_is_from": "the Materials Project"}], "energy_above_that_mixture_meV_per_atom": 4}, "notes_on_the_results": {"notes": ["Through its 6 Se, Ca shares edges with 2 Ca and 4 Hf. Through its 6 Se, Hf shares edges with 4 Ca and 2 Hf. That count leaves out K.", "The crystal lies 27 meV per atom above another structure of this formula, one from our own calculations in space group C2/c. That structure has a formation energy of −1.785 eV per atom and 27.3 Å³ per atom, and is listed with 16 atoms in its primitive cell. On its own mesh of k-points, that structure's gap is 2.2 eV in r²SCAN+rVV10.", "No moments survive from a start with parallel spins.", "The band gap is direct, at Γ."], "on_the_method": {"known_error": "On compounds with a large volume per atom in our tests, it missed measured formation enthalpies by 0.06 eV per atom and volumes by 1.7% on average. Its competing phases and elements may have used any of our builds. Put on one zero, their energies agreed within 0.13 meV per atom in nine of ten, but about one magnetic run in fifty ended in another state."}}, "run_times": {"relaxation_and_ground_state": ["The learned potential PET-MAD, first guess at the structure, which DFT may not use (8 atoms): 19 s on 4 vCPUs (AMD EPYC).", "r²SCAN+rVV10 single point, 3 runs (8 atoms): from 9 s (32 k-points) to 24 s (48 k-points, spin-polarised) on 4 vCPUs (Intel Xeon), summing to 55 s.", "r²SCAN+rVV10 relaxation (8 atoms, 48 k-points, 5 steps): 17 s on 4 vCPUs (Intel Xeon).", "r²SCAN+rVV10 single point with band energies (8 atoms, 48 k-points, bands at 111 k-points): 11 s on 16 vCPUs (Intel Xeon).", "r²SCAN+rVV10 single point with band energies (8 atoms, 48 k-points, bands at 5 k-points): 20 s on 4 vCPUs (Intel Xeon).", "r²SCAN+rVV10+SOC single point with band energies (8 atoms, 32 k-points, bands at 12 k-points): 8 s on 16 vCPUs (AMD EPYC).", "Together these used 12 vCPU-minutes."]}}